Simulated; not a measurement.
{"series": "desorption of a radical, as the face changes (reaction: Cl* → Cl(g); crystal: InN; cover of the other sites: H; other atom's group: H)", "what_changes": "the face", "about": "These values are gathered from the members' own records, and the series may have further members that aren't given here. A pair of members is compared in the methods that have both. The methods disagree on it if two put it in opposite orders, each by more than any stated margin, and it's otherwise too close to tell if one is within that margin. Signs are counted likewise. A percentage is null where the mean size is within the margin. Agreement between methods doesn't show that they're right.", "quantities": [{"quantity": "the desorption energy, in eV", "methods_and_checks": ["Plane-wave PAW DFT on slabs in the DFT code, with no zero-point terms. A learned potential proposed the structures, r²SCAN+rVV10 converged them, and any other method is a single point on those. Too few measurements were found to check this sort of step. Against the measured barrier to methyl's desorption from GaAs(001), whose face and coverage needn't be ours, r²SCAN+rVV10 was 0.37 eV too low (19% of its size). On the same structures the error was 0.26 eV (13%) in HSE06-D3(BJ), 0.36 eV (18%) in rev-vdW-DF2, 0.74 eV (38%) in RPBE. RPBE has no dispersion term, so can put a state that dispersion binds, as it does a large adsorbed molecule, far too high. The methods' agreement is therefore also counted without it."], "members": [{"member": "(0001), at a surface In atom, with one top atom in four uncovered", "r²SCAN+rVV10": 3.76, "HSE06-D3(BJ)": 3.8, "rev-vdW-DF2": 3.56, "RPBE": 3.27}, {"member": "(0001)-2×2 with N adatoms, at a surface In atom", "r²SCAN+rVV10": 4.05, "HSE06-D3(BJ)": 4.1, "rev-vdW-DF2": 3.77, "RPBE": 3.49}], "agreement": {"margin": 0.03, "all methods but RPBE": {"on_each_member's_sign": {"agree": 2, "disagree": 0}, "on_each_pair's_order": {"agree": 1, "disagree": 0}}, "all methods": {"on_each_member's_sign": {"agree": 2, "disagree": 0}, "on_each_pair's_order": {"agree": 1, "disagree": 0}}, "HSE06-D3(BJ) against r²SCAN+rVV10": {"on_each_member's_sign": {"agree": 2, "disagree": 0}, "on_each_pair's_order": {"agree": 1, "disagree": 0}, "mean_difference": 0.045, "mean_absolute_difference_as_percent_of_the_mean_size": 1.2, "mean_absolute_difference_in_changes_between_members_as_percent_of_their_mean_size": 3.4}, "rev-vdW-DF2 against r²SCAN+rVV10": {"on_each_member's_sign": {"agree": 2, "disagree": 0}, "on_each_pair's_order": {"agree": 1, "disagree": 0}, "mean_difference": -0.24, "mean_absolute_difference_as_percent_of_the_mean_size": 6.1, "mean_absolute_difference_in_changes_between_members_as_percent_of_their_mean_size": 27.6}, "RPBE against r²SCAN+rVV10": {"on_each_member's_sign": {"agree": 2, "disagree": 0}, "on_each_pair's_order": {"agree": 1, "disagree": 0}, "mean_difference": -0.525, "mean_absolute_difference_as_percent_of_the_mean_size": 13.4, "mean_absolute_difference_in_changes_between_members_as_percent_of_their_mean_size": 24.1}}}]}